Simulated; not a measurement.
{"formula": "ScN", "space_group": "Fm-3m", "property": "barrier to an ion's migration", "of": {"ion": "Sc", "charge": 3, "mechanism": "interstitial", "path": "the easiest"}, "method": {"name": "r²SCAN in a supercell, on paths from nudged elastic bands in the learned potential PET-MAD", "program": "The DFT code, with UPET 0.3.1 and ASE 3.30 for the paths", "known_error": "For insulators' own interstitials we have compared only four barriers with measurements, and plain r²SCAN was 0.2 to 0.4 eV too low for F in three fluorites, and 0.06 for Ag in AgBr; the highest of those barriers is about 1.0 eV."}, "notes": ["The barrier is the least energy, above the lowest form of one isolated interstitial, at which the hops that were found join into an endless path. The energy to make the interstitial, its binding to other defects, and zero-point motion are left out.", "The potential's own values, the hops' lengths and the size corrections come from structures that the learned potential PET-MAD relaxed and DFT didn't. The potential was trained on r²SCAN, and has no notion of charge.", "Each energy has its own size correction, for the strain between the defect and its periodic copies, which the potential finds in a cell of 324 atoms. By a sum over point charges, the charge's interaction with its copies makes the barrier too high by about 1.3 eV divided by the static permittivity, which wasn't calculated.", "Fixed settings of the search for hops, unless a run says otherwise: BFGS relaxes the defect's forms to 0.015 eV/Å or for 150 steps, whichever comes first. A band starts with 5 to 9 images between its ends, and has springs of 1 eV/Å² and the improved tangent. FIRE moves it to 0.3 eV/Å or for 25 steps, and then, with its top image climbing and looser limits for the others, to 0.04 eV/Å or for 80 steps. A band that passes a resting place is split there. A top image that hasn't settled is then moved on its own, by BFGS. A hop is given up if its ends relax to other places, if over 0.12 eV/Å is left on its top image, or if an atom jumps over 2.2 Å between images. In a larger cell BFGS relaxes each form and saddle to 0.01 eV/Å or for 110 steps, with a saddle kept from moving along its band. Any band still running 120 minutes into the search is stopped, and so is any relaxation at 180 minutes.", "Fixed settings of DFT's correction of a hop: it takes up to 10 quasi-Newton steps, which start from the potential's force constants and move no atom over 0.2 Å. They end once the next is predicted to change the energy by under 0.02 eV, or 0.06 after the last that is allowed, and that change is added. A saddle whose first forces reach 0.15 eV/Å (rms) is also tested by a step off it."], "caution": "Some of these results are doubtful; see the notes after them.", "structure": {"cell": {"a": 4.498}, "sites": [["Sc", "4a", 0, 0, 0], ["N", "4b", 0.5, 0.5, 0.5]], "relaxed_in": "r²SCAN", "starting_structure": "a measured one from the Crystallography Open Database"}, "values": {"barrier_eV": 1.48, "path_crosses_the_crystal": "in all three directions", "hops_calculated_in_DFT": [{"between": "two like interstitial sites", "atoms_move_by_Å": [1.95, 1.95], "saddle_above_the_lowest_form_eV": 1.48}], "neighbours_of_the_ion_that_moves_farthest": {"at_the_limiting_saddle": "3 N at 1.97 Å and 4 Sc at 2.37 to 2.52 Å", "nearest_other_atom_there": "N at 2.47 Å", "nearest_N_there_had_they_not_moved": "1.84 Å"}, "size_correction_in_the_barrier_eV": -0.24, "by_the_learned_potential_alone": {"barrier_eV": 1.53, "energies_along_the_limiting_hop_without_size_correction_eV": [0.0, 0.3, 1.23, 1.77, 1.04, 0.21, 0.01], "limiting_hop_bows_by_Å": 0.0}}, "ground_state": {"method": "r²SCAN", "program": "dft", "energy_above_hull_meV_per_atom": 0, "magnetic_order": "none"}, "notes_on_the_results": {"notes": ["The supercell has 54 atoms and repeats every 9.5 Å, with the crystal's lattice held. The interstitial is made by adding Sc³⁺, against a uniform background charge, so no polaron goes with it. A real interstitial may take a lower charge than that.", "As the potential relaxes it, without DFT, the interstitial is at (0.25, 0.25, 0.25), with 4 N at 1.99 Å and 4 Sc at 2.32 Å.", "For the interstitial, DFT's energy is that of a structure which the potential relaxed and DFT didn't, since DFT's forces on it were already small.", "On the potential's interstitial and saddle, r²SCAN found forces of 0.17 eV/Å (rms). Relaxing the saddle in r²SCAN moved atoms by up to 0.08 Å. That took 1 step for the saddle.", "In the supercell the potential has 1.77 eV for the saddle that limits its own easiest path, and on the same structures, with no atom moved, a second potential, PET-OMat, has 1.60 eV.", "The search follows a limited number of forms and hops, and can miss a lower path. Of 4 candidate hops, 3 were followed to a saddle.", "The remaining notes are on the crystal's structure and ground state.", "In r²SCAN, a gap as narrow as this crystal's is often half the real one, or less."]}, "run_times": {"this_property": ["The learned potential PET-MAD, relaxations and nudged elastic bands for an interstitial's hops (55 atoms, at least 3 paths, minima and saddles relaxed again with 325 atoms): 3.2 min on 16 vCPUs (AMD EPYC).", "The learned potential PET-MAD, finite-difference Hessian to precondition DFT's steps, 2 runs (55 atoms): 52 to 53 s each on 4 vCPUs (AMD EPYC).", "r²SCAN single point, 4 runs (55 atoms, 2×2×2 k-mesh, charged cell): 34 to 53 s each on 4 vCPUs (Intel Xeon), summing to 3.1 min.", "Together these used 70 vCPU-minutes."]}}